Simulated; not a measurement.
{"formula": "Rb2MnF6", "space_group": "P6_3mc", "property": "band gap", "method": {"name": "HSE06, without phonons or spin–orbit coupling", "program": "dft", "known_error": "In our tests on 44 magnetic insulators of 3d metals, HSE06 missed the measured gap, mostly an edge of absorption, by 0.7 eV on average, and was usually too wide."}, "notes": ["Excitations within a partly filled d shell can absorb light far below this gap.", "The remaining notes are on the crystal's structure and ground state.", "r²SCAN+U can choose the wrong magnetic order, or give one to a crystal that really has none."], "caution": "The crystal's structure or ground state is in some doubt; see the notes after the results.", "values": {"band_gap_eV": 5.78, "gap_type": "direct", "valence_top_at": "M", "conduction_bottom_at": "M", "least_direct_gap_eV": 5.78, "sizes_of_the_largest_moments_within_atomic_spheres_μB": {"Mn": 2.54}}, "structure": {"cell": {"a": 5.91, "c": 9.6}, "sites": [["Rb", "2a", 0, 0, 0], ["Rb", "2b", "1/3", "2/3", 0.2257], ["Mn", "2b", "1/3", "2/3", 0.8437], ["F", "6c", 0.1857, 0.8143, 0.7387], ["F", "6c", 0.477, 0.523, 0.9543]], "relaxed_in": "r²SCAN+U (U = 1.7 eV on Mn)", "starting_structure": "a measured one from the Crystallography Open Database"}, "ground_state": {"method": "r²SCAN+U", "program": "dft", "energy_above_hull_meV_per_atom": 0, "band_gap_eV": 4.13, "magnetic_order": "ferromagnetic", "kind_of_order_is_decided_in_this_method": false}, "notes_on_the_results": {"notes": ["Both edges belong to the majority spin.", "The conduction bands are as low at L, to within 0.01 eV.", "The remaining notes are on the crystal's structure and ground state.", "The magnetic order is undecided, since the lowest states are too close to rank with confidence."]}, "run_times": {"this_property": ["HSE06 single point with band energies (18 atoms, 32 k-points, bands at 3 k-points, spin-polarised): 93 s on 16 vCPUs (Intel Xeon)."]}}